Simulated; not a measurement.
{"formula": "BaCoSbO5", "space_group": "C2/c", "property": "band gap", "method": {"name": "HSE06, without phonons or spin–orbit coupling, but for the values that name the coupling", "program": "dft", "known_error": "In our tests on 44 magnetic insulators of 3d metals, HSE06 missed the measured gap, mostly an edge of absorption, by 0.7 eV on average, and was usually too wide."}, "notes": ["Whether the gap is direct is judged in the zone of the magnetic cell, which is twice as large as the crystal's primitive cell and folds its bands.", "Excitations within a partly filled d shell can absorb light far below this gap.", "That is with the moments along c, and is only an estimate, since a magnet's band edges may be other states in the two methods.", "The remaining notes are on the crystal's structure and ground state.", "r²SCAN+U can choose the wrong magnetic order, or give one to a crystal that really has none."], "values": {"band_gap_eV": 2.94, "gap_type": "indirect", "least_direct_gap_eV": 3.02, "band_gap_with_spin_orbit_eV": 2.94, "sizes_of_the_largest_moments_within_atomic_spheres_μB": {"Co": 2.93, "O": 0.19}}, "structure": {"cell": {"a": 6.879, "b": 9.625, "c": 7.419, "beta": 111.55}, "sites": [["Ba", "4e", 0, 0.3358, 0.25], ["Co", "4e", 0, 0.6866, 0.25], ["Sb", "4a", 0, 0, 0], ["O", "4e", 0, 0.0643, 0.25], ["O", "8f", 0.088, 0.1909, 0.5964], ["O", "8f", 0.1975, 0.4331, 0.9192]], "relaxed_in": "r²SCAN+U (U = 2.3 eV on Co)", "starting_structure": "a calculated one from the Alexandria database"}, "ground_state": {"method": "r²SCAN+U", "program": "dft", "energy_above_hull_meV_per_atom": 75, "band_gap_eV": 1.54, "band_gap_with_spin_orbit_eV": 1.54, "magnetic_order": "antiferromagnetic"}, "notes_on_the_results": {"notes": ["Spin–orbit coupling doesn't change the gap in r²SCAN+U on this structure, and so is taken not to change HSE06's."]}, "run_times": {"this_property": ["HSE06 single point with band energies (32 atoms, 20 k-points, bands at 7 k-points, spin-polarised): 2.1 min on 16 vCPUs (AMD EPYC)."]}}